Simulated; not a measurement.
{"formula": "Ca2Ag6Ga3", "space_group": "P-62m", "property": "plasma frequency and Fermi velocity", "method": {"name": "r²SCAN", "program": "The DFT code and BoltzTraP2 26.3.1", "known_error": "In our tests on 28 metals, its plasma frequencies missed the measured ones by 13% in the median and were mostly too high, most of all in the magnets Fe and FeSn, at 1.7 and 2.6 times the measured."}, "notes": ["BoltzTraP2 interpolated the bands from 209 irreducible k-points. The sums over the Fermi surface are at 300 K, without spin–orbit coupling. The plasma frequency is Drude's, unscreened. All electrons are taken to have one mean free path λ, which isn't calculated. Correlations that make electrons heavier are left out."], "structure": {"cell": {"a": 7.641, "c": 4.489}, "sites": [["Ca", "2c", "1/3", "2/3", 0], ["Ag", "3f", 0.2122, 0, 0], ["Ag", "3g", 0.7285, 0, 0.5], ["Ga", "3g", 0.3929, 0, 0.5]], "relaxed_in": "r²SCAN", "starting_structure": "a calculated one from the Alexandria database"}, "values": {"plasma_frequency_eV": 4.45, "rms_fermi_velocity_1e5_m_per_s": 5.95, "resistivity_times_mean_free_path_1e-16_ohm_m2": 16.5, "lowest_plasma_frequency_eV": 4.17, "highest_plasma_frequency_eV": 4.95, "resistivity_times_mean_free_path_along_best_axis_1e-16_ohm_m2": 13.1, "resistivity_times_mean_free_path_along_worst_axis_1e-16_ohm_m2": 19.0}, "ground_state": {"method": "r²SCAN", "program": "dft", "energy_above_hull_meV_per_atom": 77, "magnetic_order": "none"}, "notes_on_the_results": {"notes": ["The plasma frequency is 4.17 eV in the ab plane and 4.95 along c, with a root mean square of 4.45. On their own k-mesh, these sums have 0.44 states per eV and atom at the Fermi level.", "The resistivity times λ is 19.0 × 10⁻¹⁶ Ω m² in the ab plane and 13.1 along c, with a harmonic mean of 16.5."]}, "run_times": {"this_property": ["r²SCAN single point with band energies (11 atoms, 225 k-points, bands at 42 k-points): 23 s on 4 vCPUs (AMD EPYC).", "r²SCAN single point with band energies, 4 runs (11 atoms, 225 k-points): from 9 s (bands at 96 k-points) to 49 s (bands at 209 k-points) on 16 vCPUs, summing to 1.7 min.", "BoltzTraP2, band interpolation and Boltzmann transport, 3 runs (11 atoms, 7 bands): from 8 s (42 irreducible k-points) to 9 s (209 irreducible k-points) on 4 vCPUs (Intel Xeon), summing to 25 s.", "Together these used 31 vCPU-minutes."]}}